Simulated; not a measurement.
{"formula": "Mg8InSn4", "space_group": "Pm-3m", "property": "Mössbauer parameters", "of": {"nucleus": "119Sn"}, "method": {"name": "r²SCAN", "program": "dft", "known_error": "In our tests its isomer shifts missed 27 measured ones by 0.12 mm/s on average, and its splittings were typically a quarter off, and too large for tin(II)."}, "notes": ["The parameters are for atoms at rest. Velocities are for the γ ray of 23.87 keV. The splitting has the sign of eQVzz, for the excited level's tabulated quadrupole moment Q of −132 mb (Stone, IAEA, INDC(NDS)-0833, 2021). A site's number counts its element's sites in the structure's order.", "The isomer shift is against CaSnO₃ or SnO₂, from the density at the nucleus by a straight line that is fitted to the measured shifts of 27 sites. How well it ranks similar crystals hasn't been tested.", "Spin–orbit coupling is left out, which can move the gradients at and beside In and Sn. In our tests it moved some heavy elements' by next to nothing, and Bi's in Bi₂Se₃ by over half."], "structure": {"cell": {"a": 6.9}, "sites": [["Mg", "8g", 0.2547, 0.2547, 0.2547], ["In", "1a", 0, 0, 0], ["Sn", "1b", 0.5, 0.5, 0.5], ["Sn", "3d", 0.5, 0, 0]], "relaxed_in": "r²SCAN", "starting_structure": "a calculated one from the Alexandria database"}, "values": {"sites": {"Sn1": {"isomer_shift_mm_per_s": 1.78, "quadrupole_splitting_mm_per_s": 0}, "Sn2": {"isomer_shift_mm_per_s": 1.94, "quadrupole_splitting_mm_per_s": -0.93, "Vzz_1e21_V_per_m2": 11.2, "asymmetry": 0, "Vzz_axis": "along ⟨100⟩"}}, "mean_isomer_shift_mm_per_s": 1.9}, "ground_state": {"method": "r²SCAN", "program": "dft", "energy_above_hull_meV_per_atom": 79, "magnetic_order": "none"}, "notes_on_the_results": {"notes": ["By Löwdin's projections, Sn1's valence shell holds 1.69 s and 4.53 p electrons; Sn2's valence shell holds 1.70 s and 4.20 p electrons, of which the p orbital along the axis of Vzz holds 1.15 electrons, and the two across it 1.52 each on average. These counts move charge from anions to cations, so they compare only between sites with like neighbours, and to about 0.03 electron. In our tests such counts followed large changes of a gradient, but not always those of about 10%. In a few test crystals an s electron was worth about +3.6 mm/s of shift, and a p electron −0.4."]}, "run_times": {"this_property": ["r²SCAN single point with electric field gradients, 2 runs (13 atoms): 17 s (7×7×7 k-mesh) and 24 s (9×9×9 k-mesh) on 4 vCPUs (AMD EPYC).", "r²SCAN single point (13 atoms, 7×7×7 k-mesh): 24 s on 4 vCPUs (AMD EPYC).", "Together these used 4.3 vCPU-minutes."]}}